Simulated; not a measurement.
{"fragment": "cyclo[CH(O)CHCHCHCHCH]", "formula": "C6H6O", "face": "W(110)", "about": "Part of a network of reactions for the thermal atomic layer deposition of W on itself. The slab was cut from the crystal at rev-vdW-DF2's lattice (a = 3.172 Å), and is 6.7 Å thick, with its lowest 50% of atoms held. In rev-vdW-DF2's tests of this slab with Cl, CO and an adatom, a finer k-mesh than the energies' moved an energy of adsorption by up to 0.04 eV (2.1%), a wider cell (where the site was the same) by 0.010 eV (0.5%), and more held layers by 0.02 eV (0.8%), where the percentages are of those energies' mean size.", "method": "Plane-wave PAW DFT. rev-vdW-DF2 made the structures and vibrations, from starts that learned potentials proposed, and r²SCAN+rVV10, optB88-vdW and RPBE are single points on those structures. optB88-vdW is close kin to rev-vdW-DF2, so their agreement shows little, and RPBE has no dispersion, so it binds large fragments too weakly. A star marks what is adsorbed. Each fragment is alone in its cell on a clean face, where a film that grows is crowded and rough. Energies are electronic, with no zero-point energy unless they say so. The slab is W64, with its lowest 32 atoms held, in a cell of 1.14 nm² by 22.5 Å, with a dipole correction. Its k-mesh is 3×3 for structures and 3×3 for energies, which are extrapolated from a Gaussian smearing of 0.2 eV. Each energy had a search for lower electronic states. rev-vdW-DF2's also tested for a magnet, and the other methods have spin only where it found one. Free molecules and solids were relaxed in rev-vdW-DF2 too, in cells and meshes of their own, and each method has one cutoff for them and the slab. Atoms count as bonded within 1.22 times the sum of their covalent radii plus 0.1 Å, and hollows of different stacking aren't told apart. Wavenumbers are with the slab held still, so by the reduced mass the stretch of a bond to one of its atoms is too low, by up to about half where that atom is much the lighter.", "search": "The learned potential PET-MAD relaxed 112 starts, which were made by docking it at random sites. It then tried 96 changes to the lowest. Another learned potential relaxed 144 more starts. DFT relaxed 5 of the proposed structures.", "known_errors": ["Against 9 binding energies of H, O and small molecules on Ru, Rh and Ir, derived from measurements, the mean absolute error was 0.33 eV (29% of the mean size) in rev-vdW-DF2, 0.49 (43%) in r²SCAN+rVV10, 0.33 (29%) in optB88-vdW and 0.29 (25%) in RPBE. In rev-vdW-DF2, all of them were too strong. RPBE's error is mostly that of NH₃ and two alkanes, which it binds too weakly or not at all. In rev-vdW-DF2, 7 differences between them of over 0.2 eV (0.61 on average) were 25% off, and 100% had the right sign. So rev-vdW-DF2 missed our pass mark (0.2 eV and 25%, with differences under 50% off and 85% right in sign). Trends between faces are barely tested. No measured case had a halogen, a precursor or a large ligand, or was on Mo or a compound.", "A random 75 early fragments were searched again, about three times as hard and from another seed. In rev-vdW-DF2 that found a state over 0.1 eV lower (3% of a mean formation energy) in 6 of them, by at most 0.8 eV. The larger ones among them had had about 50 to 65 starts on PET-MAD, where later ones have 112."], "first_starts_that_became_something_else_on_PET-MAD": {"cyclo[C(O)CHCHCHCHCH]* + H*": 19, "CHCHCHCHCHCHO*": 10, "C6H6* + O*": 7, "cyclo[C(O)CHCHCCHCH]* + 2 H*": 2, "others": 10}, "formation_energy_eV": {"reaction": "H2O(g) + 6 CH4(g) → cyclo[CH(O)CHCHCHCHCH]* + 10 H2(g)", "rev-vdW-DF2": 3.8, "r²SCAN+rVV10": 4.29, "optB88-vdW": 3.93, "RPBE": 6.49, "range": "2.69 eV, 58% of their mean size (0.49 eV without RPBE)", "signs": "agree"}, "in_rev-vdW-DF2": {"bonded": "O to 2 W; C to 1 W (×3); C to 2 W (×2)", "bonds_to_the_slab_Å": {"O1–W(s)": [2.12, 2.13], "C4–W(s)": [2.18], "C6–W(s)": [2.4, 2.42], "C8–W(s)": [2.35], "C10–W(s)": [2.22], "C12–W(s)": [2.38, 2.52]}, "own_bonds_Å": {"O1–C2": 1.49, "C2–C4": 1.5, "C4–C6": 1.49, "C6–C8": 1.49, "C8–C10": 1.44, "C2–C12": 1.52, "C10–C12": 1.46}, "bader_charge_e": -1.74, "bader_charges_e": {"O1": -1.06, "C2": 0.41, "C4": -0.25, "C6": -0.31, "C8": -0.27, "C10": -0.18, "C12": -0.29}, "work_function_eV": {"clean": 5.02, "with_it": 4.24}, "d_band_centre_of_the_bonded_atoms_when_clean_eV": 0.0, "largest_move_of_a_slab_atom_Å": 0.15, "wavenumbers_cm-1": "119 135 194 282 311 369 381 439 455 480 510 546 627 718 723 740 801 808 822 879 891 926 990 1056 1074 1112 1216 1231 1244 1280 1300 1324 1346 2871 2882 2896 2963 3037 3065", "poses_and_their_eV_above_it_on_the_structures_mesh": [["O to 2 W; C to 1 W (×3); C to 2 W (×2)", 0.0], ["O to 1 W; C to 1 W (×3); C to 2 W (×2)", 0.2], ["O to 3 W; C to 2 W (×2); C to 1 W (×3)", 0.28]], "structure_Å": "O1 0.00 0.00 1.70; C2 0.49 -1.16 2.51; H3 0.35 -0.83 3.56; C4 -0.28 -2.41 2.21; H5 -1.19 -2.54 2.81; C6 0.46 -3.68 1.95; H7 -0.02 -4.57 2.40; C8 1.96 -3.72 2.01; H9 2.41 -4.66 2.37; C10 2.68 -2.50 2.30; H11 3.67 -2.54 2.76; C12 1.95 -1.25 2.13; H13 2.53 -0.38 2.48; W(s) -1.38 0.12 0.10; W(s) 1.40 0.13 0.10; W(s) -0.55 -2.60 0.05; W(s) 0.41 -5.10 -0.01; W(s) 2.37 -2.42 0.10"}, "run_times": ["a search for a fragment's poses with the learned potential PET-MAD (77 atoms): 317 s on 16 vCPUs (AMD EPYC).", "relaxations with a learned potential, and not DFT (77 atoms): 29 s on one shared H100.", "rev-vdW-DF2 relaxation of a slab, 6 runs (64 to 77 atoms): 78 to 549 s each on 16 vCPUs (AMD EPYC, Intel Xeon).", "rev-vdW-DF2 single point on a slab, with a search for lower electronic states, 3 runs (64 to 77 atoms): 35 to 562 s each on 16 vCPUs (AMD EPYC, Intel Xeon).", "r²SCAN+rVV10 single point on a slab, with a search for lower electronic states, 2 runs (64 to 77 atoms): 165 to 196 s each on 16 vCPUs (AMD EPYC, Intel Xeon).", "optB88-vdW single point on a slab, with a search for lower electronic states, 2 runs (64 to 77 atoms): 75 to 97 s each on 16 vCPUs (AMD EPYC, Intel Xeon).", "RPBE single point on a slab, with a search for lower electronic states, 2 runs (64 to 77 atoms): 36 to 43 s each on 16 vCPUs (AMD EPYC).", "rev-vdW-DF2 force constants of an adsorbate by finite differences in the DFT code, 3 runs (77 atoms): 901 to 2,398 s each on 16 vCPUs (AMD EPYC, Intel Xeon)."]}